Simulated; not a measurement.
{"formula": "Na3Tl3MnCl8", "space_group": "R-3m", "property": "magnetic ground state among collinear orders", "method": {"name": "r²SCAN+U+rVV10 (U = 1.7 eV on Mn)", "program": "dft", "known_error": "On oxides and halides with a U in our tests, it told rightly whether a magnet has a net moment or is an antiferromagnet in 158 of 184, missed measured ordered moments by 0.3 μB on average, and gave an order to 10 of 11 that really have none. Its competing phases and elements may have used any of our builds. Put on one zero, their energies agreed within 0.13 meV per atom in nine of ten, but about one magnetic run in fifty ended in another state."}, "notes": ["The moments are spins alone, and a site's is that within a sphere whose radius is about 0.4 of its atom's shortest bond.", "The values with spin–orbit coupling rest on a further run, with no atom moved and the spins started along c. All the others leave it out.", "In our tests on five chlorides and bromides, the gap in r²SCAN with a U was up to 1.5 eV too narrow.", "With spin–orbit coupling a gap in r²SCAN+U+rVV10 is usually too narrow, so it needn't be nearer the real one than the gap without."], "caution": "Some of these results are doubtful; see the notes after them.", "structure": {"cell": {"a": 7.989, "c": 22.167}, "sites": [["Na", "9d", 0.5, 0, 0.5], ["Tl", "9e", 0.5, 0, 0], ["Mn", "3b", 0, 0, 0.5], ["Cl", "6c", 0, 0, 0.2359], ["Cl", "18h", 0.1539, 0.8461, 0.5651]], "relaxed_in": "r²SCAN+U+rVV10 (U = 1.7 eV on Mn)", "starting_structure": "a calculated one from the Alexandria database"}, "values": {"magnetic_order": "antiferromagnetic", "kind_of_order_is_decided_in_this_method": false, "net_moment_μB_per_formula_unit": 0.0, "site_moments_μB": {"Mn": [4.52, -4.52]}, "with_spin_orbit": {"sizes_of_spin_moments_μB": {"Mn": 4.52}}, "without_it_on_the_same_k_points": {"sizes_of_spin_moments_μB": {"Mn": 4.52}}, "list_of_orders": [{"order": "the ground state's order (spins opposed in 2/3 of the Mn–Mn pairs at 7.99 Å and 2/3 at 8.71 Å)", "energy_meV_per_magnetic_atom": -0.3}, {"order": "spins opposed in 2/3 of the Mn–Mn pairs at 7.99 Å and 1/3 at 8.71 Å", "energy_meV_per_magnetic_atom": -0.3}, {"order": "spins opposed in none of the Mn–Mn pairs at 7.99 Å and all at 8.71 Å", "energy_meV_per_magnetic_atom": -0.1}, {"order": "parallel spins", "energy_meV_per_magnetic_atom": 0}]}, "ground_state": {"method": "r²SCAN+U+rVV10", "program": "dft", "energy_above_hull_meV_per_atom": 39}, "notes_on_the_results": {"notes": ["By their coarse meshes of k-points, the list's energies can be several meV off.", "The magnetic order is undecided, since the lowest states are too close to rank with confidence. One of them has a net moment of 5.0 μB per formula unit, and the values are for another. Spins are opposed in 2/3 of the Mn–Mn pairs at 7.99 Å and in 2/3 at 8.71 Å. The spins form alternating (012) layers, 5.9 Å apart. With its spins parallel, the net moment is 5.00 μB per formula unit, which counts the spin outside the spheres too. The spins lie 8.0 Å or more apart and hardly couple, so they would be paramagnetic at all but the lowest temperatures.", "This is the lowest state found from four collinear starts. The list's distances and energies, per Mn, are from rougher runs with fewer k-points, on the structure relaxed from parallel spins. With the full k-points, and relaxed only where that promised a gain, this state lies 0.3 meV per Mn below parallel spins. Relaxing this order promised next to no gain, so its structure is the one to which the parallel start relaxed.", "The ground state's band edges weren't searched for again with spin–orbit coupling, so its gap with that may be too wide."]}}